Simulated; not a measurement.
{"reaction": "W(NtBu)2(OiPr)2 → W(NtBu)2(OiPr) + OiPr", "what": "Loss of OiPr from bis(tert-butylimido)diisopropoxotungsten as a radical, in the gas", "ligands": {"NtBu": "tert-butylimido", "OiPr": "isopropoxo"}, "about": "Each species is calculated as one uncharged molecule in vacuum, in its lowest form found, whatever its form in a real solid, liquid or vapour. Molecules are chosen to fill series, and some have never been made.", "series": ["Loss of X from W(NtBu)2X2 as a radical, in the gas"], "method": {"program": "The DFT code, in Gaussian basis sets, with all electrons and scalar relativity (X2C).", "structures": "Shapes, conformers and spins were searched with the learned potential OrbMol-v2. The lowest few of each spin were then relaxed in PBE0-D3(BJ), which also gave the harmonic vibrations. That used x2c-TZVPPall on C and H, and the energies' basis on other atoms.", "energies": "Single points on those structures, each with a search for lower electronic states, in x2c-TZVPPall (quadruple zeta from K on) with added diffuse functions, and with no counterpoise correction. Open shells are unrestricted, and so is a singlet where that lowers it. Each species has the spin that is lowest in ωB97M-V, which is the main method. ωB97M(2) is a double hybrid. Its second-order term can fail badly for a partly filled d shell, above all in the first row.", "thermal_terms": "An ideal gas at 1 bar, of rigid rotors with PBE0-D3(BJ)'s unscaled harmonic vibrations. The entropy of modes under about 100 cm⁻¹ is damped by Grimme's formula. Only one conformer counts, so entropies and free energies of floppy molecules are rough. All the methods share these terms, and the spin–orbit shift.", "charges_and_bond_orders": "Intrinsic charges and spin populations come from the DFT code's own form of intrinsic atomic orbitals, and bond orders are Wiberg–Mayer indices in similar orbitals.", "spin_orbit_coupling": "Its shift is that of self-consistent two-component PBE0, in a triple-zeta basis with spin–orbit core potentials on heavy atoms. A light degenerate radical has its first-order lowering instead, and a free F, Cl or Br atom has its hydride's shift plus that lowering (an atom's from the DFT code's built-in PBE atom)."}, "check_against_measurements": "This reaction counts as unchecked, as the check had too few cases like it. On 30 measured transition metals' bond enthalpies (nearly all to F, Cl or methyl, and none of them to Zr or Hf), ωB97M-V is off by a mean of 18 kJ/mol (4.8%), and passes the marks that were set beforehand.", "check_of_the_search": "Of 139 random reactions that were searched again, with 2.5 times the effort and other random starts, 0 of 263 species and 2 of 32 saddles came out over 4 kJ/mol lower. The largest fall in a barrier was 41 kJ/mol (13%). The reaction enthalpies moved by a mean of 0.1 kJ/mol (0.04%). That leaves out 1 whose repeat hadn't ended.", "products_less_reactants": {"enthalpy_at_298_K_kJ_per_mol": {"ωB97M-V": 423.9, "PBE0-D3(BJ)": 419.6, "r²SCAN-D4": 420.5, "ωB97M(2)": 437.6}, "agreement": "The 4 values agree on its sign. They span 18 kJ/mol, or 4% of ωB97M-V's.", "its_parts_kJ_per_mol": {"ωB97M-V electronic energy": 435.1, "spin–orbit shift": -0.9, "PBE0-D3(BJ) zero-point energy": -10.8, "heating to 298 K": 0.5}, "PBE0-D3(BJ)_entropy_at_298_K_J_per_mol_K": 216, "ωB97M-V_Gibbs_energy_at_1_bar_kJ_per_mol": {"298 K": 359, "500 K": 313, "700 K": 267}, "D3(BJ)_dispersion's_part_of_PBE0's_value_kJ_per_mol": 22.4}, "the_broken_bond_in_PBE0-D3(BJ)": {"ligand": "OiPr", "distances_Å": {"W–O": 1.886}, "bond_order": 0.84, "relaxed_force_constant_N_per_m": 399, "ligand's_intrinsic_charge_e": -0.37, "ligand's_Bader_charge_e": -0.57, "electronic_energy_to_part_the_unrelaxed_fragments_kJ_per_mol": 457, "their_relaxation_afterwards_kJ_per_mol": {"the rest": -21, "the ligand": -6}}, "ceilings_on_the_rate": {"method": "A rough ceiling, as no path was searched: the equilibrium constant, times the rate at which the two products would rejoin if every collision of hard spheres 5 Å across did so, and at most kT/h. A barrier to rejoining, a change of spin or the need to line up makes the real rate lower, perhaps by powers of ten. It's the forward rate alone, in the high-pressure limit, so a small molecule at a reactor's pressure can be far slower, and a surface far faster. The rates aren't checked against measurements, and an error of 10 kJ/mol changes one 8-fold at 300 °C. The methods share their entropies, whose error can be tenfold too, and isn't in the spread.", "200 °C": {"log10_of_the_rate_per_s": {"ωB97M-V": -25.5, "PBE0-D3(BJ)": -25.0, "r²SCAN-D4": -25.1, "ωB97M(2)": -27.0}, "spread_across_methods_in_powers_of_ten": 2.0, "in_ωB97M-V": {"set_by": "the products' parting", "ΔH_kJ_per_mol": 422, "log10_of_the_prefactor_of_exp(−ΔH/RT)_per_s": 21.1}}, "300 °C": {"log10_of_the_rate_per_s": {"ωB97M-V": -17.3, "PBE0-D3(BJ)": -16.9, "r²SCAN-D4": -17.0, "ωB97M(2)": -18.6}, "spread_across_methods_in_powers_of_ten": 1.6, "in_ωB97M-V": {"set_by": "the products' parting", "ΔH_kJ_per_mol": 421, "log10_of_the_prefactor_of_exp(−ΔH/RT)_per_s": 21.1}}, "400 °C": {"log10_of_the_rate_per_s": {"ωB97M-V": -11.5, "PBE0-D3(BJ)": -11.2, "r²SCAN-D4": -11.3, "ωB97M(2)": -12.6}, "spread_across_methods_in_powers_of_ten": 1.4, "in_ωB97M-V": {"set_by": "the products' parting", "ΔH_kJ_per_mol": 420, "log10_of_the_prefactor_of_exp(−ΔH/RT)_per_s": 21.0}}}, "species": [{"species": "W(NtBu)2(OiPr)2", "name": "bis(tert-butylimido)diisopropoxotungsten", "formula": "C14H32N2O2W", "spin": "singlet", "starts_relaxed": {"by the learned potential": 48, "by DFT, until clearly higher": 2}, "in_PBE0-D3(BJ)": {"bonds_to_the_centre": [{"ligand": "NtBu", "count": 2, "distances_Å": {"W–N": 1.748}, "bond_order": 1.82, "relaxed_force_constant_N_per_m": 748, "ligand's_intrinsic_charge_e": -0.45}, {"ligand": "OiPr", "count": 2, "distances_Å": {"W–O": 1.886}, "bond_order": 0.84, "relaxed_force_constant_N_per_m": 399, "ligand's_intrinsic_charge_e": -0.37}], "angles_degrees": {"N–W–N": [111], "N–W–O": [108, 109], "O–W–O": [112]}, "centre's_charge_e": {"intrinsic": 1.64, "Bader": 2.7}, "dipole_moment_D": 0.96, "highest_filled_level_eV": -6.36, "orbital_gap_eV": 6.08, "zero_point_energy_kJ_per_mol": 1180.4, "entropy_at_298_K_J_per_mol_K": 722, "strongest_harmonic_infrared_bands_[cm⁻¹,km/mol]": [[1022, 489], [1154, 410], [1311, 443], [3048, 220], [3134, 300]], "atoms_Å": "W 0.000 0.000 0.000; C -0.068 2.667 -2.750; C 0.192 2.877 -1.259; C -0.967 3.646 -0.626; C 1.496 3.649 -1.064; N 0.317 1.610 -0.605; H -0.991 2.105 -2.899; H 0.751 2.105 -3.202; H -0.158 3.625 -3.266; H -1.073 4.631 -1.085; H -0.794 3.776 0.443; H -1.902 3.098 -0.756; H 1.439 4.629 -1.543; H 1.696 3.790 -0.001; H 2.331 3.098 -1.499; C -3.469 0.302 -1.596; C -2.543 -0.913 -1.612; C -3.295 -2.144 -1.107; C -2.028 -1.163 -3.028; N -1.426 -0.683 -0.747; H -3.827 0.493 -0.583; H -2.938 1.189 -1.944; H -4.334 0.139 -2.243; H -4.154 -2.360 -1.746; H -3.653 -1.979 -0.089; H -2.636 -3.013 -1.101; H -1.348 -2.016 -3.037; H -2.856 -1.369 -3.710; H -1.485 -0.290 -3.393; C 2.259 -1.131 -2.680; C 2.633 -0.876 -1.235; C 3.732 -1.796 -0.749; O 1.498 -1.070 -0.410; H 3.120 -0.979 -3.334; H 1.905 -2.157 -2.802; H 1.463 -0.453 -2.994; H 2.958 0.167 -1.129; H 3.419 -2.838 -0.842; H 4.640 -1.652 -1.338; H 3.963 -1.597 0.298; C -2.299 1.165 2.631; C -1.467 -0.100 2.658; C -1.022 -0.472 4.055; O -0.311 0.078 1.858; H -1.722 2.004 3.026; H -2.599 1.404 1.609; H -3.200 1.047 3.236; H -2.054 -0.923 2.231; H -1.886 -0.652 4.697; H -0.429 0.336 4.489; H -0.410 -1.375 4.035"}}, {"species": "W(NtBu)2(OiPr)", "name": "bis(tert-butylimido)(isopropoxo)tungsten", "formula": "C11H25N2OW", "spin": "doublet", "⟨S²⟩_in_ωB97M-V": 0.758, "starts_relaxed": {"by the learned potential": 56, "by DFT, until clearly higher": 2}, "in_PBE0-D3(BJ)": {"bonds_to_the_centre": [{"ligand": "NtBu", "count": 2, "distances_Å": {"W–N": 1.748}, "bond_order": 1.89, "relaxed_force_constant_N_per_m": 749, "ligand's_intrinsic_charge_e": -0.44}, {"ligand": "OiPr", "count": 1, "distances_Å": {"W–O": 1.885}, "bond_order": 0.85, "relaxed_force_constant_N_per_m": 388, "ligand's_intrinsic_charge_e": -0.38}], "angles_degrees": {"N–W–N": [114], "N–W–O": [118]}, "centre's_charge_e": {"intrinsic": 1.26, "Bader": 2.15}, "centre's_intrinsic_spin_population": 1.11, "dipole_moment_D": 1.34, "highest_filled_level_eV": -5.97, "orbital_gap_eV": 3.8, "zero_point_energy_kJ_per_mol": 921.7, "entropy_at_298_K_J_per_mol_K": 639, "strongest_harmonic_infrared_bands_[cm⁻¹,km/mol]": [[1020, 156], [1167, 319], [1306, 424], [3046, 149], [3132, 259]], "atoms_Å": "W 0.000 0.000 0.000; C 2.280 -2.404 -2.413; C 1.256 -2.573 -1.291; C 1.911 -3.242 -0.084; C 0.076 -3.410 -1.779; N 0.785 -1.277 -0.899; H 2.656 -3.375 -2.742; H 3.124 -1.804 -2.069; H 1.826 -1.899 -3.267; H 2.291 -4.230 -0.353; H 1.188 -3.353 0.725; H 2.743 -2.638 0.281; H -0.661 -3.523 -0.983; H 0.411 -4.401 -2.092; H -0.408 -2.923 -2.627; C -3.090 -0.569 2.576; C -1.791 -1.305 2.250; C -2.099 -2.711 1.742; C -0.909 -1.381 3.497; N -1.092 -0.562 1.247; H -3.650 -1.105 3.346; H -2.875 0.438 2.935; H -3.714 -0.490 1.685; H -2.650 -3.285 2.491; H -2.700 -2.661 0.832; H -1.174 -3.241 1.512; H -1.417 -1.932 4.291; H -0.677 -0.379 3.858; H 0.029 -1.889 3.265; C 3.212 1.469 1.065; C 2.241 2.149 0.121; C 2.670 2.035 -1.327; O 0.949 1.601 0.301; H 4.199 1.929 0.998; H 3.303 0.411 0.804; H 2.861 1.543 2.095; H 2.160 3.208 0.393; H 3.649 2.494 -1.475; H 2.731 0.983 -1.618; H 1.953 2.533 -1.981"}}, {"species": "OiPr", "name": "isopropoxyl radical", "formula": "C3H7O", "smiles": "CC(C)[O]", "spin": "doublet", "⟨S²⟩_in_ωB97M-V": 0.754}], "run_times": ["search over shapes, conformers and spins, with the learned potential OrbMol-v2, 3 runs (11 to 51 atoms): 14 to 894 s each on 4 vCPUs (AMD EPYC).", "PBE0-D3(BJ) relaxations and vibrations, in the DFT code (51 atoms): 901 s on 32 vCPUs (AMD EPYC).", "single points in four functionals, with PBE0's charges and bond orders, in the DFT code (51 atoms): 380 s on 32 vCPUs (AMD EPYC).", "PBE0-D3(BJ) relaxations and vibrations, in the DFT code (40 atoms): 4,199 s on 16 vCPUs (AMD EPYC).", "single points in four functionals, with PBE0's charges and bond orders, in the DFT code (40 atoms): 499 s on 16 vCPUs (AMD EPYC).", "PBE0-D3(BJ) relaxations and vibrations, in the DFT code (11 atoms): 35 s on 4 vCPUs (AMD EPYC).", "single points in four functionals, with PBE0's charges and bond orders, in the DFT code (11 atoms): 49 s on 4 vCPUs (AMD EPYC).", "PBE0 single points without and with spin–orbit coupling, in the DFT code, 2 runs (40 to 51 atoms): 52 to 197 s each on 16 vCPUs (AMD EPYC).", "PBE0 single points without and with spin–orbit coupling, in the DFT code (11 atoms): 33 s on 4 vCPUs (AMD EPYC).", "PBE0-D3(BJ) single points of the two unrelaxed fragments, in the DFT code (40 atoms): 44 s on 16 vCPUs (AMD EPYC)."]}